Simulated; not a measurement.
{"formula": "BaSrMg2", "space_group": "Cm", "property": "plasma frequency and Fermi velocity", "method": {"name": "r²SCAN", "program": "The DFT code and BoltzTraP2 26.3.1", "known_error": "In our tests on 28 metals, its plasma frequencies missed the measured ones by 13% in the median and were mostly too high, most of all in the magnets Fe and FeSn, at 1.7 and 2.6 times the measured."}, "notes": ["BoltzTraP2 interpolated the bands from 414 irreducible k-points. The sums over the Fermi surface are at 300 K, without spin–orbit coupling. The plasma frequency is Drude's, unscreened. All electrons are taken to have one mean free path λ, which isn't calculated. Correlations that make electrons heavier are left out."], "caution": "The crystal's structure or ground state is in some doubt; see the notes after the results.", "values": {"plasma_frequency_eV": 3.27, "rms_fermi_velocity_1e5_m_per_s": 4.53, "resistivity_times_mean_free_path_1e-16_ohm_m2": 22.5, "lowest_plasma_frequency_eV": 2.77, "highest_plasma_frequency_eV": 3.72, "resistivity_times_mean_free_path_along_best_axis_1e-16_ohm_m2": 18.6, "resistivity_times_mean_free_path_along_worst_axis_1e-16_ohm_m2": 27.6}, "structure": {"cell": {"a": 13.621, "b": 4.024, "c": 6.215, "beta": 113.56}, "sites": [["Ba", "2a", 0, 0, 0], ["Sr", "2a", 0.1988, 0, 0.6722], ["Mg", "2a", 0.4433, 0, 0.4524], ["Mg", "2a", 0.7595, 0, 0.2281]], "relaxed_in": "r²SCAN", "starting_structure": "a calculated one from the Alexandria database"}, "ground_state": {"method": "r²SCAN", "program": "dft", "energy_above_hull_meV_per_atom": 72, "magnetic_order": "none"}, "notes_on_the_results": {"notes": ["The plasma frequency is 3.72 eV along b, 3.27 at 4° from the normal to the bc plane and 2.77 at 4° from c, with a root mean square of 3.27. On their own k-mesh, these sums have 0.78 states per eV and atom at the Fermi level.", "The resistivity times λ is 18.6 × 10⁻¹⁶ Ω m² along b, 23.2 at 3° from the normal to the bc plane and 27.6 at 3° from c, with a harmonic mean of 22.5.", "The remaining notes are on the crystal's structure and ground state.", "Another structure of this formula, one from Alexandria in space group Fm-3m, lies 34 meV per atom below the crystal."]}, "run_times": {"this_property": ["r²SCAN single point with band energies (4 atoms, 320 k-points, bands at 137 k-points): 28 s on 4 vCPUs (Intel Xeon).", "r²SCAN single point with band energies, 2 runs (4 atoms, 320 k-points): 11 s (bands at 414 k-points) and 17 s (bands at 320 k-points) on 16 vCPUs (Intel Xeon).", "BoltzTraP2, band interpolation and Boltzmann transport, 2 runs (4 atoms, 4 bands): 5 s (414 irreducible k-points) and 6 s (137 irreducible k-points) on 4 vCPUs (AMD EPYC).", "Together these used 10 vCPU-minutes."]}}